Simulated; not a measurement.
{"formula": "HgIn4As4Se", "space_group": "R3m", "property": "point defect", "of": {"defect": "interstitial H"}, "method": {"name": "HSE06 supercell at one k-point, with the atoms held where r²SCAN+rVV10 left them after a search in PBEsol, and corrected for its size", "program": "VASP 6.6.1, with our DFT code for the band gap and the permittivities, and pydefect 0.10.1 for the correction", "known_error": "Hydrogen's levels were 0.09 eV from measured ones on average in eight semiconductors; those tests had no host whose gap r²SCAN closes."}, "notes": ["Charges from +1 to −1 were calculated, in a supercell of 70 atoms whose images lie 11.4 Å apart. There, at one mean-value k-point, away from Γ, VASP relaxed twelve defect structures with PBEsol, and then, with r²SCAN+rVV10, the best at each charge that the defect held. A relaxation stops, often at its first step in the second functional, once it is predicted to gain under 4 meV more in the first or 8 meV in the second, and that gain is counted. One that runs out of steps may have up to 50 meV left. The size correction (after Kumagai and Oba) uses a static permittivity of 14.5 to 15.3 by axis, from our DFT code's perturbation theory with r²SCAN. That functional gives this crystal next to no gap, so the permittivity is a rough one, from a coarse k-mesh that avoids the points of high symmetry.", "A shallow level's depth isn't the hybrid's own, since the model takes its mass and permittivity from the study in r²SCAN."], "caution": "Some of these results are doubtful; see the notes after them.", "structure": {"cell": {"a": 4.304, "c": 52.931}, "sites": [["Hg", "3a", 0, 0, 0], ["In", "3a", 0, 0, 0.1972], ["In", "3a", 0, 0, 0.3978], ["In", "3a", 0, 0, 0.5965], ["In", "3a", 0, 0, 0.7975], ["As", "3a", 0, 0, 0.0483], ["As", "3a", 0, 0, 0.2471], ["As", "3a", 0, 0, 0.4477], ["As", "3a", 0, 0, 0.8474], ["Se", "3a", 0, 0, 0.6458]], "relaxed_in": "r²SCAN+rVV10", "starting_structure": "a calculated one, made by putting other elements into a structure from the Materials Project or the Crystallography Open Database and relaxing it with the learned potential PET-OMat"}, "values": {"host_band_gap_eV": 0.3, "stable_charges": [1, 0], "transition_levels": [{"charges": "+1/0", "above_valence_band_eV": 0.3, "below_conduction_band_eV": 0.0, "kind": "shallow donor"}]}, "ground_state": {"method": "r²SCAN+rVV10", "program": "our DFT code", "energy_above_hull_meV_per_atom": 10, "magnetic_order": "none"}, "notes_on_the_results": {"notes": ["VASP then ran HSE06 on two of the defect's structures and on the perfect cell, with the atoms held. Those are the states that were stable in r²SCAN or might become so, and the hybrid hasn't tested any other charge. The valence-band top is the perfect cell's highest level, moved by r²SCAN's step from its k-point to the true top, and the gap of 0.3 eV is HSE06's by our DFT code. Spin–orbit coupling is left out, and may narrow that gap by up to a few tenths of an eV.", "As the Fermi level rises through the gap, the defect's charge goes from +1 to 0. (+1/0) is shallow: no deeper state of its electron was found, and a hydrogen-like model with a calculated band mass of 0.049 free-electron masses binds it by under 0.01 eV. No negative state was found to be stable in the gap.", "Counting from the valence-band top, the study from r²SCAN+rVV10's energies, in the same gap, has (+1/0) shallow, under 0.01 eV from the conduction-band bottom by a hydrogen-like model.", "At a charge of +1, it has 1 Se at 1.49 Å.", "In HSE06 some of the charge is in a band at a charge of 0, so that state is left out.", "These further numbers aren't settled. A state at a charge of 0 isn't counted, since some of the charge is in a band. If it is counted, then by HSE06's own states, at +1 and 0, (+1/0) lies 1.35 eV inside the conduction band. The energy of so spread an electron depends on the cell. At its one k-point, the perfect crystal's lowest empty level lies 1.52 eV above the conduction-band bottom, and the electron gains up to 0.07 eV by exchange with itself.", "Only its likeliest places were calculated, so a lower one may have been missed. With so narrow a gap in r²SCAN the bands are far from parabolic, so the band mass is rough, and so is a shallow level's depth. Only the nearest neighbours are listed, so longer bonds may be left out.", "In r²SCAN+rVV10 the crystal's bands meet or nearly do, so its step to the valence-band top is rough.", "The remaining notes are on the crystal's structure and ground state.", "The ground state's bands, in r²SCAN+rVV10, touch or overlap only slightly, and that functional can close a real gap."]}, "run_times": {"this_property": ["Our DFT code, r²SCAN single point, 2 runs (10 atoms): 14 s (49 k-points) and 35 s (361 k-points) on 4 vCPUs (AMD EPYC).", "Our DFT code, r²SCAN single point with band energies, 2 runs (10 atoms, 196 k-points): 16 s (bands at 88 k-points) and 42 s (bands at 280 k-points) on 16 vCPUs (AMD EPYC).", "Our DFT code, r²SCAN single point with band energies (10 atoms, 196 k-points, bands at 3 k-points): 23 s on 4 vCPUs (AMD EPYC).", "Our DFT code, HSE06 single point (10 atoms, 64 k-points): 71 s on 16 vCPUs (AMD EPYC).", "Our DFT code, HSE06 single point with band energies, 2 runs (10 atoms, 64 k-points, bands at 3 k-points): 86 s to 1.9 min each on 16 vCPUs (AMD EPYC).", "Our DFT code, r²SCAN single point with band energies (10 atoms, 100 k-points, bands at 4 k-points): 10 s on 4 vCPUs (AMD EPYC).", "Our DFT code, r²SCAN DFPT permittivity and Born charges with their ground state (10 atoms, 25 k-points): 10 min on 4 vCPUs (Intel Xeon Platinum 8488C).", "Our DFT code, r²SCAN DFPT Γ-point phonons with their ground state (10 atoms, 25 k-points): 34 min on 4 vCPUs (AMD EPYC).", "pydefect, finite-size charge corrections, 13 runs: 2 to 5 s each on 4 vCPUs, summing to 39 s.", "Its runs, timed or not, include those on the perfect crystal, and the semilocal search for the defect's structures."]}}